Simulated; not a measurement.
{"formula": "Sr2RhZn4Ga3", "space_group": "P-4m2", "property": "relaxed structure and formation energy", "method": {"name": "r²SCAN", "program": "dft", "known_error": "On alloys and other crystals with few anions or none in our tests, it missed measured formation enthalpies by 0.05 eV per atom and volumes by 1.5% on average. Its competing phases and elements may have used any of our builds. Put on one zero, their energies agreed within 0.13 meV per atom in nine of ten, but about one magnetic run in fifty ended in another state."}, "notes": ["A learned potential took the relaxation's first steps, and DFT finished it. No distortion of lower symmetry was looked for, except any that an order of spins or orbitals brings, so the crystal may be unstable against one.", "The hull is built from a list of measured and predicted phases of these elements, in the same method. Most of those were relaxed by a learned potential and then loosely by DFT, which in a few left the potential's cell as it was.", "In our tests the cohesive energies of 22 transition metals missed by 0.4 eV per atom on average, and a compound carries its elements' errors in proportion.", "The states at the Fermi level are averaged over about 0.1 eV.", "A label such as Zn1 counts that element's sites, in the structure's order.", "The formation energy is relative to fcc Sr (ferromagnetic in r²SCAN, unlike the real metal; the moments lower that metal by about 8 meV per Sr atom), fcc Rh, hcp Zn and α-Ga.", "Our list of phases has no other structure of this formula, so none was compared."], "structure": {"cell": {"a": 4.278, "c": 10.76}, "sites": [["Sr", "2g", 0, 0.5, 0.2469], ["Rh", "1a", 0, 0, 0], ["Zn", "1c", 0.5, 0.5, 0.5], ["Zn", "1d", 0, 0, 0.5], ["Zn", "2g", 0, 0.5, 0.873], ["Ga", "1b", 0.5, 0.5, 0], ["Ga", "2g", 0, 0.5, 0.6329]], "relaxed_in": "r²SCAN", "before_relaxation": {"source": "a calculated one from the Alexandria database", "space_group": "P-4m2", "cell": {"a": 4.335, "c": 10.815}, "sites": [["Sr", "2g", 0, 0.5, 0.2477], ["Rh", "1a", 0, 0, 0], ["Zn", "1c", 0.5, 0.5, 0.5], ["Zn", "1d", 0, 0, 0.5], ["Zn", "2g", 0, 0.5, 0.8714], ["Ga", "1b", 0.5, 0.5, 0], ["Ga", "2g", 0, 0.5, 0.6327]]}}, "values": {"formation_energy_eV_per_atom": -0.391, "energy_above_hull_meV_per_atom": 88, "cohesive_energy_eV_per_atom": 2.73, "band_gap_eV": 0.0, "states_at_fermi_level_per_eV_per_atom": 0.38, "unenhanced_sommerfeld_coefficient_mJ_per_K2_per_mol_of_atoms": 0.89, "density_g_per_cm3": 6.31, "volume_Å3_per_atom": 19.69, "magnetic_order": "none", "dimensions_of_bonding": 3, "is_polar": false, "nearest_neighbours_Å": {"Rh–Zn": 2.54, "Zn–Ga": 2.54, "Sr–Zn": 3.29}, "neighbours": {"Sr": "8 Zn (4 at 3.29 and 4 at 3.46 Å), 6 Ga (4 at 3.29 and 2 at 3.41 Å) and 2 Rh at 3.41 Å", "Rh": "4 Zn at 2.54 Å, 4 Ga at 3.02 Å and 4 Sr at 3.41 Å [distorted cuboctahedron]", "Zn1 and Zn2": "4 Ga at 2.57 Å, 4 Zn at 3.02 Å and 4 Sr at 3.46 Å [distorted cuboctahedron]", "Zn3": "2 Rh at 2.54 Å, 3 Ga (2 at 2.54 and 1 at 2.58 Å) and 4 Sr at 3.29 Å", "Ga1": "4 Zn at 2.54 Å, 4 Rh at 3.02 Å and 4 Sr at 3.41 Å [distorted cuboctahedron]", "Ga2": "5 Zn (4 at 2.57 and 1 at 2.58 Å) and 4 Sr at 3.29 Å"}, "lowest_mixture_of_other_formulas": [{"formula": "SrGa2", "space_group": "P6/mmm", "share_of_atoms": 0.3, "formation_energy_eV_per_atom": -0.602, "structure_is_from": "the Materials Project"}, {"formula": "Sr4Zn51", "space_group": "R-3", "share_of_atoms": 0.266, "formation_energy_eV_per_atom": -0.219, "structure_is_from": "the Materials Project"}, {"formula": "SrRh2Ga2", "space_group": "Fddd", "share_of_atoms": 0.25, "formation_energy_eV_per_atom": -0.768, "structure_is_from": "the Materials Project"}, {"formula": "SrZn5", "space_group": "Pnma", "share_of_atoms": 0.184, "formation_energy_eV_per_atom": -0.26, "structure_is_from": "the Materials Project"}], "energy_above_that_mixture_meV_per_atom": 88}, "notes_on_the_results": {"notes": ["No lower state came from starting with parallel or opposed spins."]}, "run_times": {"relaxation_and_ground_state": ["The learned potential PET-MAD, first guess at the structure, which DFT may not use (10 atoms): 10 s on 4 vCPUs (AMD EPYC).", "r²SCAN single point, 9 runs (10 atoms): from 15 s (200 k-points, light settings) to 51 s (432 k-points) on 4 vCPUs (Intel Xeon), summing to 4.5 min.", "r²SCAN single point, 3 runs (20 atoms, spin-polarised, light settings): from 14 s (100 k-points) to 28 s (128 k-points) on 16 vCPUs (Intel Xeon), summing to 57 s.", "r²SCAN relaxation (10 atoms, 196 k-points, 5 steps): 44 s on 4 vCPUs (Intel Xeon).", "r²SCAN relaxation (10 atoms, 432 k-points, 4 steps): 23 s on 16 vCPUs (Intel Xeon).", "r²SCAN single point with band energies (10 atoms, 256 k-points, bands at 130 k-points): 21 s on 16 vCPUs (Intel Xeon).", "Together these used 49 vCPU-minutes."]}}